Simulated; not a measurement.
{"formula": "K2AuTaS4", "space_group": "Fddd", "property": "band gap", "method": {"name": "HSE06, without phonons or spin–orbit coupling, but for the values that name the coupling", "program": "dft", "known_error": "In our tests on 150 semiconductors to which it gave 1 to 4 eV, HSE06 missed the measured gap by 0.3 eV on average, and was up to about 1 eV too narrow in ionic ones."}, "notes": ["HSE06's band edges were sought on its k-mesh, at points where the ground state's bands lie at or near their edges, and where its own levels pointed to a narrower gap. So a place that symmetry doesn't fix is usually taken from those bands, and is only rough.", "The change that spin–orbit coupling makes to the gap is from HSE06 made self-consistent with it.", "Coordinates of k are in the reciprocal axes of the conventional cell."], "structure": {"origin_choice": 2, "cell": {"a": 5.795, "b": 13.072, "c": 22.484}, "sites": [["K", "16g", 0.125, 0.125, 0.443], ["Au", "8a", 0.125, 0.125, 0.125], ["Ta", "8b", 0.125, 0.125, 0.625], ["S", "32h", 0.0923, 0.2699, 0.9344]], "relaxed_in": "r²SCAN+rVV10", "starting_structure": "a calculated one, made by putting other elements into a structure from the Materials Project or the Crystallography Open Database and relaxing it with the learned potential PET-OMat"}, "values": {"band_gap_eV": 3.08, "gap_type": "indirect", "valence_top_at": "near k = (0.49, 0, 0)", "conduction_bottom_at": "Γ", "least_direct_gap_eV": 3.13, "least_direct_gap_at": "near k = (0.49, 0, 0)", "band_gap_with_spin_orbit_eV": 3.04, "least_direct_gap_with_spin_orbit_eV": 3.08}, "ground_state": {"method": "r²SCAN+rVV10", "program": "dft", "energy_above_hull_meV_per_atom": 36, "band_gap_eV": 2.44, "band_gap_with_spin_orbit_eV": 2.4, "magnetic_order": "none"}, "run_times": {"this_property": ["HSE06 single point with band energies, 2 runs (16 atoms): 24 s (12 k-points, bands at 1 k-point) and 45 s (30 k-points, bands at 4 k-points) on 16 vCPUs (Intel Xeon).", "HSE06+SOC single point with band energies (16 atoms, 12 k-points, bands at 1 k-point): 67 s on 32 vCPUs (Intel Xeon).", "Together these used 54 vCPU-minutes."]}}